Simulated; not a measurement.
{"formula": "MnPO4", "space_group": "Pnma", "property": "phonon spectrum", "method": {"name": "harmonic phonons by finite displacements in r²SCAN+U", "program": "The DFT code for the forces and phonopy 4.13 for the interpolation, with our own scripts for the force constants and sums", "known_error": "In our tests of r²SCAN on magnetic insulators, mostly with a U, the highest optical frequency at Γ, without any longitudinal shift, was typically 1% from the measured one and at worst 35% (17 crystals), and the entropy, which lacks the spins' part, up to 22% too low (4)."}, "notes": ["The force constants are from frozen waves at 8 distinct wavevectors, on a superlattice that is at least 9 Å across.", "The LO–TO splitting is from Born charges and ε∞ found by perturbation theory with PBEsol+U, on the crystal as relaxed in PBEsol+U, with a U of 3.9 eV on Mn, so the longitudinal modes and the highest frequency are less sure than the rest.", "The optical frequencies at Γ are without the shift of the longitudinal modes.", "The sums over the modes are given whether or not the crystal survives to each temperature, and leave out anharmonicity, thermal expansion and the spins' part.", "An instability between the calculated wavevectors could be missed, as could a weak one to a uniform strain.", "The Debye temperature is that of a Debye spectrum with the same mean frequency, and can lie far from the usual one, which rests on the sound waves.", "The dispersion's lines are in the reciprocal axes of the conventional cell, and run from Γ up to the wave that doubles the primitive cell. A point with * is interpolated, which is least sure for the lowest branches, and can make a real mode imaginary. At ζ = 0 the longitudinal modes have their shift for that direction. On a superlattice under 10 Å across, a low mode with * can be off by half or more, as one was in our test of HfVGe. Here the interpolation may well make the lowest modes too soft.", "Wavevectors q are in the reciprocal axes of the conventional cell.", "The remaining notes are on the crystal's structure and ground state.", "A crystal with this formula and space group has been made, but this one began from another, predicted structure, and needn't have the same arrangement of atoms.", "In our tests on oxides, the gap in r²SCAN with a U missed measured ones by 0.5 eV on average, and was about as often too wide as too narrow.", "r²SCAN+U can choose the wrong magnetic order, or give one to a crystal that really has none."], "caution": "Some of these results are doubtful; see the notes after them.", "structure": {"cell": {"a": 8.521, "b": 6.548, "c": 4.743}, "sites": [["Mn", "4a", 0, 0, 0], ["P", "4c", 0.1788, 0.25, 0.4611], ["O", "4c", 0.1244, 0.25, 0.767], ["O", "4c", 0.3635, 0.25, 0.4306], ["O", "8d", 0.1244, 0.0552, 0.3129]], "relaxed_in": "r²SCAN+U (U = 1.7 eV on Mn)", "starting_structure": "a calculated one from the Materials Project"}, "values": {"has_imaginary_modes": false, "highest_frequency_cm-1": 1164, "optical_frequencies_at_gamma_cm-1": [86, 89, 110, 118, 143, 162, 179, 186, 186, 208, 211, 216, 218, 222, 224, 238, 246, 247, 253, 259, 267, 273, 288, 296, 299, 311, 319, 334, 363, 365, 383, 406, 411, 443, 448, 482, 488, 490, 494, 515, 518, 519, 524, 527, 533, 536, 537, 560, 579, 636, 669, 676, 717, 854, 879, 890, 928, 1009, 1017, 1022, 1022, 1028, 1053, 1058, 1059, 1065, 1097, 1101, 1111], "highest_longitudinal_frequency_at_gamma_cm-1": 1163, "frequencies_at_zone_boundary_cm-1": {"q = (1/2, 0, 0)": [45, 45, 65, 65, 118, 118, 149, 149, 173, 173, 187, 187, 198, 198, 216, 216, 218, 218, 235, 235, 246, 246, 261, 261, 276, 276, 292, 292, 337, 337, 349, 349, 393, 393, 401, 401, 466, 466, 466, 466, 485, 485, 515, 515, 526, 526, 538, 538, 543, 543, 573, 573, 651, 651, 701, 701, 873, 873, 943, 943, 1016, 1016, 1024, 1024, 1054, 1054, 1062, 1062, 1101, 1101, 1106, 1106], "q = (0, 1/2, 0)": [74, 74, 94, 94, 131, 131, 148, 148, 153, 153, 181, 181, 198, 198, 200, 200, 220, 220, 235, 235, 252, 252, 272, 272, 290, 290, 309, 309, 335, 335, 340, 340, 386, 386, 395, 395, 466, 466, 470, 470, 496, 496, 524, 524, 529, 529, 529, 529, 539, 539, 548, 548, 686, 686, 690, 690, 866, 866, 907, 907, 1012, 1012, 1013, 1013, 1055, 1055, 1061, 1061, 1106, 1106, 1113, 1113], "q = (1/2, 1/2, 0)": [105, 105, 105, 105, 127, 127, 127, 127, 174, 174, 174, 174, 206, 206, 206, 206, 241, 241, 241, 241, 249, 249, 249, 249, 292, 292, 292, 292, 337, 337, 337, 337, 387, 387, 387, 387, 477, 477, 477, 477, 506, 506, 506, 506, 527, 527, 527, 527, 542, 542, 542, 542, 688, 688, 688, 688, 893, 893, 893, 893, 1013, 1013, 1013, 1013, 1057, 1057, 1057, 1057, 1110, 1110, 1110, 1110], "q = (1/2, 0, 1/2)": [105, 105, 108, 108, 128, 128, 167, 167, 167, 167, 191, 191, 195, 195, 206, 206, 224, 224, 241, 241, 251, 251, 271, 271, 276, 276, 299, 299, 319, 319, 332, 332, 367, 367, 395, 395, 445, 445, 464, 464, 502, 502, 505, 505, 523, 523, 547, 547, 548, 548, 578, 578, 649, 649, 712, 712, 868, 868, 891, 891, 1016, 1016, 1019, 1019, 1029, 1029, 1065, 1065, 1096, 1096, 1155, 1155], "q = (0, 0, 1/2)": [106, 106, 131, 131, 148, 148, 172, 172, 174, 174, 184, 184, 184, 184, 215, 215, 233, 233, 242, 242, 244, 244, 250, 250, 255, 255, 295, 295, 327, 327, 344, 344, 362, 362, 391, 391, 455, 455, 470, 470, 491, 491, 506, 506, 528, 528, 541, 541, 545, 545, 577, 577, 655, 655, 709, 709, 873, 873, 889, 889, 1014, 1014, 1021, 1021, 1029, 1029, 1062, 1062, 1096, 1096, 1157, 1157], "q = (1/2, 1/2, 1/2)": [113, 113, 113, 113, 146, 146, 146, 146, 170, 170, 170, 170, 205, 205, 205, 205, 233, 233, 233, 233, 268, 268, 268, 268, 277, 277, 277, 277, 330, 330, 330, 330, 378, 378, 378, 378, 463, 463, 463, 463, 514, 514, 514, 514, 524, 524, 524, 524, 547, 547, 547, 547, 690, 690, 690, 690, 879, 879, 879, 879, 1014, 1014, 1014, 1014, 1048, 1048, 1048, 1048, 1122, 1122, 1122, 1122], "q = (0, 1/2, 1/2)": [125, 125, 131, 131, 141, 141, 147, 147, 187, 187, 193, 193, 197, 197, 200, 200, 213, 213, 222, 222, 243, 243, 248, 248, 304, 304, 306, 306, 314, 314, 328, 328, 373, 373, 393, 393, 442, 442, 484, 484, 506, 506, 508, 508, 525, 525, 538, 538, 540, 540, 550, 550, 680, 680, 696, 696, 874, 874, 888, 888, 1012, 1012, 1016, 1016, 1040, 1040, 1054, 1054, 1116, 1116, 1127, 1127]}, "dispersion_cm-1": {"(ζ, 0, 0)": {"ζ = 0": [0, 0, 0, 87, 89, 110, 118, 143, 162, 179, 186, 186, 208, 211, 216, 218, 224, 237, 238, 246, 247, 253, 259, 267, 273, 288, 299, 300, 311, 319, 355, 365, 373, 383, 406, 411, 443, 448, 482, 488, 490, 494, 515, 518, 519, 524, 531, 536, 537, 548, 569, 579, 636, 669, 676, 717, 854, 890, 928, 949, 1009, 1022, 1022, 1028, 1053, 1057, 1058, 1065, 1091, 1097, 1101, 1111], "ζ = 1/4*": [22, 38, 72, 77, 82, 115, 118, 151, 171, 184, 186, 196, 198, 207, 212, 215, 218, 231, 233, 241, 247, 254, 261, 271, 277, 277, 278, 305, 318, 336, 354, 356, 379, 389, 403, 410, 450, 454, 479, 480, 487, 488, 515, 517, 523, 525, 529, 539, 542, 546, 569, 577, 641, 661, 686, 712, 860, 884, 934, 948, 1011, 1020, 1022, 1027, 1053, 1057, 1059, 1064, 1095, 1100, 1103, 1110], "ζ = 1/2": [45, 45, 65, 65, 118, 118, 149, 149, 173, 173, 187, 187, 198, 198, 216, 216, 218, 218, 235, 235, 246, 246, 261, 261, 276, 276, 292, 292, 337, 337, 349, 349, 393, 393, 401, 401, 466, 466, 466, 466, 485, 485, 515, 515, 526, 526, 538, 538, 543, 543, 573, 573, 651, 651, 701, 701, 873, 873, 943, 943, 1016, 1016, 1024, 1024, 1054, 1054, 1062, 1062, 1101, 1101, 1106, 1106]}, "(0, ζ, 0)": {"ζ = 0": [0, 0, 0, 86, 89, 110, 128, 143, 162, 179, 186, 186, 208, 211, 216, 218, 222, 224, 239, 246, 247, 253, 259, 273, 288, 296, 297, 299, 311, 319, 334, 363, 365, 383, 406, 426, 443, 448, 482, 488, 494, 515, 518, 519, 524, 524, 527, 533, 536, 537, 560, 579, 636, 669, 694, 717, 854, 879, 890, 928, 1009, 1017, 1022, 1028, 1053, 1058, 1059, 1065, 1097, 1099, 1101, 1111], "ζ = 1/4*": [34, 35, 84, 99, 109, 120, 121, 157, 164, 177, 180, 180, 189, 194, 215, 220, 220, 227, 233, 236, 251, 255, 271, 273, 277, 296, 300, 312, 324, 329, 329, 349, 375, 387, 403, 407, 453, 463, 477, 479, 493, 507, 518, 525, 526, 526, 527, 532, 536, 540, 552, 563, 660, 675, 692, 710, 857, 875, 894, 923, 1010, 1015, 1017, 1019, 1053, 1058, 1059, 1064, 1101, 1105, 1105, 1113], "ζ = 1/2": [74, 74, 94, 94, 131, 131, 148, 148, 153, 153, 181, 181, 198, 198, 200, 200, 220, 220, 235, 235, 252, 252, 272, 272, 290, 290, 309, 309, 335, 335, 340, 340, 386, 386, 395, 395, 466, 466, 470, 470, 496, 496, 524, 524, 529, 529, 529, 529, 539, 539, 548, 548, 686, 686, 690, 690, 866, 866, 907, 907, 1012, 1012, 1013, 1013, 1055, 1055, 1061, 1061, 1106, 1106, 1113, 1113]}, "(0, 0, ζ)": {"ζ = 0": [0, 0, 0, 86, 89, 110, 118, 143, 162, 179, 186, 187, 208, 211, 216, 218, 222, 229, 238, 247, 253, 259, 267, 270, 273, 296, 299, 299, 311, 319, 334, 363, 365, 383, 409, 411, 443, 448, 482, 488, 490, 494, 517, 518, 519, 527, 533, 536, 537, 543, 560, 592, 636, 669, 676, 717, 854, 879, 902, 928, 1009, 1017, 1022, 1023, 1028, 1053, 1059, 1065, 1097, 1101, 1111, 1163], "ζ = 1/4*": [57, 71, 111, 112, 113, 133, 134, 143, 178, 183, 191, 195, 204, 210, 217, 218, 223, 226, 232, 241, 247, 255, 261, 262, 273, 279, 280, 302, 314, 332, 335, 335, 369, 380, 387, 397, 459, 464, 468, 482, 485, 493, 506, 518, 526, 528, 535, 538, 543, 544, 564, 588, 644, 664, 688, 717, 854, 879, 894, 920, 1013, 1014, 1023, 1024, 1025, 1028, 1059, 1065, 1098, 1105, 1131, 1164], "ζ = 1/2": [106, 106, 131, 131, 148, 148, 172, 172, 174, 174, 184, 184, 184, 184, 215, 215, 233, 233, 242, 242, 244, 244, 250, 250, 255, 255, 295, 295, 327, 327, 344, 344, 362, 362, 391, 391, 455, 455, 470, 470, 491, 491, 506, 506, 528, 528, 541, 541, 545, 545, 577, 577, 655, 655, 709, 709, 873, 873, 889, 889, 1014, 1014, 1021, 1021, 1029, 1029, 1062, 1062, 1096, 1096, 1157, 1157]}}, "density_of_states": {"bin_width_cm-1": 100, "percent_of_modes": [2, 16, 19, 12, 8, 15, 4, 1, 4, 1, 12, 5]}, "mean_frequency_cm-1": 496, "mean_frequency_by_element_cm-1": {"Mn": 266, "P": 632, "O": 519}, "debye_temperature_of_the_mean_frequency_K": 951, "widest_gap_cm-1": 136, "branch_groups": [{"branches": 36, "range_cm-1": [0, 426], "kinetic_energy_percent": {"O": 61, "Mn": 28, "P": 10}}, {"branches": 16, "range_cm-1": [442, 592], "kinetic_energy_percent": {"O": 75, "P": 17}}, {"branches": 4, "range_cm-1": [636, 717], "kinetic_energy_percent": {"O": 66, "P": 24, "Mn": 10}}, {"branches": 4, "range_cm-1": [853, 949], "kinetic_energy_percent": {"O": 68, "P": 31}}, {"branches": 8, "range_cm-1": [1006, 1065], "kinetic_energy_percent": {"O": 75, "P": 24}}, {"branches": 4, "range_cm-1": [1091, 1164], "kinetic_energy_percent": {"O": 64, "P": 36}}], "zero_point_energy_meV_per_atom": 92.2, "vibrational_free_energy_meV_per_atom": {"50 K": 92, "100 K": 91, "200 K": 85, "298 K": 72, "600 K": 3, "1000 K": -140}, "vibrational_entropy_J_per_K_mol_atoms": {"50 K": 0.6, "100 K": 3.1, "200 K": 9.3, "298 K": 14.9, "600 K": 28.3, "1000 K": 39.9}, "isochoric_heat_capacity_J_per_K_mol_atoms": {"50 K": 1.7, "100 K": 5.8, "200 K": 12.2, "298 K": 16.1, "600 K": 21.6, "1000 K": 23.6}, "isochoric_specific_heat_at_298_K_J_per_g_K": 0.646, "mean_on_site_force_constant_N_per_m": {"Mn": 315, "P": 954, "O": 346}, "rms_displacement_along_one_axis_at_298_K_Å": null, "rms_displacement_along_one_axis_at_0_K_Å": null, "rms_displacement_by_axis_at_298_K_Å": null}, "ground_state": {"method": "r²SCAN+U", "program": "dft", "energy_above_hull_meV_per_atom": 5, "magnetic_order": "ferromagnetic"}, "notes_on_the_results": {"notes": ["No mode is imaginary at the wavevectors that were calculated. Between them the interpolation dips to 5i cm⁻¹ in a few modes, which is probably its own error.", "The zone's boundary is listed only where a wave doubles the cell. The softest mode there has 49% of its kinetic energy on O, 29% on Mn and 22% on P, and moves the atoms mostly along b.", "The displacements are unsettled and may be far off, and the sums at 50 to 200 K are less sure than the rest, since they rest on the longest waves, which the interpolation makes too soft.", "The forces are those of its calculated ferromagnetic order at 0 K.", "The remaining notes are on the crystal's structure and ground state.", "The crystal lies 5 meV per atom above another structure of this formula, one built by analogy with a form of MnAsO₄, in space group P2_1/c."]}, "run_times": {"this_property": ["r²SCAN+U single point, 97 runs (spin-polarised): from 19 s (24 atoms, 96 k-points) to 1.8 min (48 atoms, 48 k-points) on 16 vCPUs, summing to 87 min.", "PBEsol+U single point, 4 runs (24 atoms, spin-polarised): from 9 s (24 k-points, light settings) to 15 s (36 k-points) on 4 vCPUs (AMD EPYC), summing to 47 s.", "PBEsol+U single point, 2 runs (24 atoms, spin-polarised): 11 s (144 k-points) and 26 s (192 k-points) on 16 vCPUs.", "PBEsol+U search for the lowest filling of the orbitals, 2 runs (24 atoms, 12 k-points, spin-polarised, light settings): 8 s each on 4 vCPUs (AMD EPYC).", "PBEsol+U relaxation (24 atoms, 72 k-points, spin-polarised, 6 steps): 15 s on 16 vCPUs (AMD EPYC).", "PBEsol+U single point with band energies, 2 runs (24 atoms, 144 k-points, spin-polarised): 16 s (bands at 9 k-points) and 34 s (bands at 110 k-points) on 16 vCPUs (AMD EPYC).", "PBEsol+U DFPT permittivity and Born charges with their ground state (24 atoms, 144 k-points, further k-points of its own for the field's response, spin-polarised): 1.7 min on 16 vCPUs (AMD EPYC).", "phonopy, phonon spectrum and thermal properties from given force constants (24 atoms): 5 s on 4 vCPUs (AMD EPYC).", "phonopy, phonon density of states from given force constants (24 atoms): 2 s on 4 vCPUs (AMD EPYC).", "phonopy, phonon dispersion from given force constants (24 atoms): 2 s on 4 vCPUs (AMD EPYC).", "Together these used 24 vCPU-hours."]}}